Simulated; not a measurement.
{"formula": "ScAgSn", "space_group": "P6_3mc", "property": "relaxed structure and formation energy", "method": {"name": "r²SCAN", "program": "dft", "known_error": "On alloys and other crystals with few anions or none in our tests, it missed measured formation enthalpies by 0.05 eV per atom and volumes by 1.5% on average. Its competing phases and elements may have used any of our builds. Put on one zero, their energies agreed within 0.13 meV per atom in nine of ten, but about one magnetic run in fifty ended in another state."}, "notes": ["A learned potential took the relaxation's first steps, and DFT finished it. No distortion of lower symmetry was looked for, except any that an order of spins or orbitals brings, so the crystal may be unstable against one.", "The values with spin–orbit coupling rest on a further run, with no atom moved. All the others leave it out.", "The hull is built from a list of measured and predicted phases of these elements, in the same method. Most of those were relaxed by a learned potential and then loosely by DFT, which in a few left the potential's cell as it was.", "In our tests the cohesive energies of 22 transition metals missed by 0.4 eV per atom on average, and a compound carries its elements' errors in proportion.", "The states at the Fermi level are averaged over about 0.1 eV.", "The formation energy is relative to hcp Sc (ferromagnetic in r²SCAN, unlike the real metal; the moments lower that metal by about 40 meV per Sc atom), fcc Ag and grey Sn.", "r²SCAN puts grey tin, the reference for Sn, about 0.1 eV per atom too far below white tin, the metal (against the real difference in Mehl et al., arXiv:2010.07168). So a metal's formation energy can be about 0.1 eV too high for each Sn atom, as our fit to measured intermetallics also finds, with a wide scatter. That changes its energy above the hull only where elemental Sn is a competing phase."], "structure": {"cell": {"a": 4.585, "c": 7.086}, "sites": [["Sc", "2a", 0, 0, 0], ["Ag", "2b", "1/3", "2/3", 0.1778], ["Sn", "2b", "1/3", "2/3", 0.7787]], "relaxed_in": "r²SCAN", "before_relaxation": {"source": "a calculated one from the Open Quantum Materials Database", "space_group": "P6_3mc", "cell": {"a": 4.618, "c": 7.028}, "sites": [["Sc", "2a", 0, 0, 0], ["Ag", "2b", "1/3", "2/3", 0.1844], ["Sn", "2b", "1/3", "2/3", 0.7785]]}}, "values": {"formation_energy_eV_per_atom": -0.499, "energy_above_hull_meV_per_atom": 0, "cohesive_energy_eV_per_atom": 3.89, "band_gap_eV": 0.0, "states_at_fermi_level_per_eV_per_atom": 0.17, "unenhanced_sommerfeld_coefficient_mJ_per_K2_per_mol_of_atoms": 0.39, "density_g_per_cm3": 6.99, "volume_Å3_per_atom": 21.5, "magnetic_order": "none", "formation_energy_with_spin_orbit_eV_per_atom": -0.501, "band_gap_with_spin_orbit_eV": 0.0, "states_at_fermi_level_with_spin_orbit_per_eV_per_atom": 0.17, "dimensions_of_bonding": 3, "is_polar": true, "nearest_neighbours_Å": {"Ag–Sn": 2.74, "Sc–Ag": 2.93}, "neighbours": {"Sc": "6 Ag (3 at 2.93 and 3 at 3.50 Å), 6 Sn (3 at 3.08 and 3 at 3.30 Å) and 2 Sc at 3.54 Å", "Ag": "4 Sn (3 at 2.74 and 1 at 2.83 Å) and 6 Sc (3 at 2.93 and 3 at 3.50 Å)", "Sn": "4 Ag (3 at 2.74 and 1 at 2.83 Å) and 6 Sc (3 at 3.08 and 3 at 3.30 Å)"}, "lowest_mixture_of_other_formulas": [{"formula": "ScSn", "space_group": "I4_1/amd", "share_of_atoms": 0.667, "formation_energy_eV_per_atom": -0.695, "structure_is_by_analogy": true}, {"formula": "Ag", "share_of_atoms": 0.333}], "energy_above_that_mixture_meV_per_atom": -36}, "measured": ["Measured on ScAgSn (P-62m): volume 20.94 Å³/atom (293 K, diffraction)."], "notes_on_the_results": {"notes": ["Another structure of this formula, a measured one (COD 4307155) in space group Ima2, lies 9 meV per atom above the crystal.", "The relaxed crystal is itself among the listed phases, one built by analogy with a form of LuAgSn.", "No lower state came from starting with parallel spins.", "It has no gap, as the valence and conduction bands overlap, by at least 0.62 eV.", "With spin–orbit coupling it has no gap, as the valence and conduction bands overlap by at least 0.61 eV. Without it there is none, as they overlap by at least 0.62 eV. The two overlaps come from different k-points, so a change in them needn't all be the coupling's."]}, "run_times": {"relaxation_and_ground_state": ["The learned potential PET-MAD, first guess at the structure, which DFT may not use (6 atoms): 15 s on 4 vCPUs (Intel Xeon).", "r²SCAN single point, 5 runs (6 atoms): from 7 s (320 k-points, light settings) to 14 s (847 k-points) on 4 vCPUs (AMD EPYC), summing to 53 s.", "r²SCAN relaxation (6 atoms, 384 k-points, 4 steps): 17 s on 4 vCPUs (AMD EPYC).", "r²SCAN single point with band energies, 3 runs (6 atoms, 486 k-points): from 11 s (bands at 6 k-points) to 22 s (bands at 152 k-points) on 4 vCPUs (AMD EPYC), summing to 45 s.", "r²SCAN single point with band energies (6 atoms, 486 k-points, bands at 434 k-points): 13 s on 16 vCPUs (AMD EPYC).", "r²SCAN single point with density of states (6 atoms, 196 k-points, 1,568-point k-mesh for the density of states): 11 s on 4 vCPUs (Intel Xeon).", "r²SCAN+SOC single point with density of states (6 atoms, 196 k-points, 1,568-point k-mesh for the density of states): 16 s on 16 vCPUs (AMD EPYC).", "r²SCAN+SOC single point with band energies (6 atoms, 196 k-points, bands at 11 k-points): 23 s on 4 vCPUs (AMD EPYC).", "Together these used 19 vCPU-minutes."]}}